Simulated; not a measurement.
{"formula": "Fe3Ni20B6", "space_group": "Fm-3m", "property": "relaxed structure and formation energy", "method": {"name": "r²SCAN", "program": "dft", "known_error": "On magnetic metals in our tests, it missed measured formation enthalpies by 0.08 eV per atom and volumes by 2% on average. Its competing phases and elements may have used one too. Put on one zero, their energies agreed within 0.13 meV per atom in nine of ten, but about one magnetic run in fifty ended in another state."}, "notes": ["A learned potential took the relaxation's first steps, and DFT finished it. No distortion of lower symmetry was looked for, except any that an order of spins or orbitals brings, so the crystal may be unstable against one.", "The hull is built from a list of measured and predicted phases of these elements, in the same method. Most of those were relaxed by a learned potential and then loosely by DFT, which in a few left the potential's cell as it was.", "In our tests the cohesive energies of 22 transition metals missed by 0.4 eV per atom on average, and a compound carries its elements' errors in proportion.", "The states at the Fermi level are averaged over about 0.1 eV.", "A label such as Fe1 counts that element's sites, in the structure's order.", "Our list of phases has no other structure of this formula, so none was compared.", "r²SCAN puts the magnetic metals Cr, Fe and Co too low in energy beside many of their compounds, so one that has been made can seem unstable, most of all where that element is among its competing phases. In our tests, the formation energies of CoSb, Co₂P, Zr₂Co, HfCo₂, FeGe, FeSi and Cr₃Si lay about 0.1 to 0.2 eV per atom above measured ones, but those of Pt's alloys with Cr or Fe (CrPt₃, FePt, FePt₃ and Fe₃Pt) lay about as far below.", "r²SCAN can give a metal moments that are too large, or that the real one lacks, and can choose the wrong order."], "values": {"formation_energy_eV_per_atom": -0.235, "energy_above_hull_meV_per_atom": 0, "cohesive_energy_eV_per_atom": 5.21, "band_gap_eV": 0.0, "states_at_fermi_level_per_eV_per_atom": 0.52, "unenhanced_sommerfeld_coefficient_mJ_per_K2_per_mol_of_atoms": 1.24, "density_g_per_cm3": 8.37, "volume_Å3_per_atom": 9.62, "magnetic_order": "ferromagnetic", "kind_of_order_is_decided_in_this_method": true, "net_moment_μB_per_formula_unit": 14.51, "dimensions_of_bonding": 3, "is_polar": false, "nearest_neighbours_Å": {"Ni–B": 2.06, "Fe–Ni": 2.37}, "neighbours": {"Fe1": "12 Ni at 2.48 Å", "Fe2": "16 Ni (4 at 2.37 and 12 at 2.85 Å)", "Ni1": "3 B at 2.07 Å, 1 Fe at 2.37 Å and 9 Ni (3 at 2.45 and 6 at 2.58 Å)", "Ni2": "2 B at 2.06 Å (153° apart), 9 Ni (1 at 2.36, 4 at 2.48 and 4 at 2.58 Å) and 3 Fe (1 at 2.48 and 2 at 2.85 Å)", "B": "8 Ni (4 at 2.06 and 4 at 2.07 Å) [BNi₈ square antiprism]"}, "lowest_mixture_of_other_formulas": [{"formula": "Ni2B", "space_group": "I4/mcm", "share_of_atoms": 0.608, "formation_energy_eV_per_atom": -0.288, "structure_is_from": "the Materials Project"}, {"formula": "FeNi3", "space_group": "Pm-3m", "share_of_atoms": 0.379, "formation_energy_eV_per_atom": -0.13, "structure_is_from": "the Materials Project"}, {"formula": "Fe2B", "space_group": "I4/mcm", "share_of_atoms": 0.013, "formation_energy_eV_per_atom": -0.243, "structure_is_from": "the Materials Project"}], "energy_above_that_mixture_meV_per_atom": -8}, "structure": {"cell": {"a": 10.371}, "sites": [["Fe", "4a", 0, 0, 0], ["Fe", "8c", 0.25, 0.25, 0.25], ["Ni", "32f", 0.382, 0.382, 0.382], ["Ni", "48h", 0, 0.1694, 0.1694], ["B", "24e", 0.2724, 0, 0]], "relaxed_in": "r²SCAN", "before_relaxation": {"source": "a calculated one from the Materials Project", "space_group": "Fm-3m", "cell": {"a": 10.466}, "sites": [["Fe", "4a", 0, 0, 0], ["Fe", "8c", 0.25, 0.25, 0.25], ["Ni", "32f", 0.3827, 0.3827, 0.3827], ["Ni", "48h", 0, 0.1689, 0.1689], ["B", "24e", 0.272, 0, 0]]}}, "notes_on_the_results": {"notes": ["The formation energy is relative to ferromagnetic bcc Fe, ferromagnetic fcc Ni and α-rhombohedral B.", "The relaxed crystal is itself among the listed phases, one from the Materials Project, and the Materials Project or the COD lists a sample in its space group."]}, "run_times": {"relaxation_and_ground_state": ["The learned potential PET-OMat, first guess at the structure, which DFT may not use (29 atoms): 7 s on 4 vCPUs (AMD EPYC).", "r²SCAN single point, 2 runs (29 atoms): 21 s (3×3×3 k-mesh, spin-polarised) and 21 s (6×6×6 k-mesh, light settings) on 4 vCPUs (AMD EPYC).", "r²SCAN single point, 12 runs (spin-polarised): from 15 s (29 atoms, 6×6×6 k-mesh, light settings) to 4.8 min (116 atoms, 64 k-points, light settings) on 16 vCPUs (AMD EPYC), summing to 12 min.", "r²SCAN relaxation, 2 runs (spin-polarised): 17 s (29 atoms, 5×5×5 k-mesh, 5 steps) and 1.9 min (58 atoms, 108 k-points, 4 steps) on 16 vCPUs (AMD EPYC).", "r²SCAN single point with band energies (29 atoms, 8×8×8 k-mesh, bands at 47 k-points, spin-polarised): 47 s on 16 vCPUs (AMD EPYC).", "Together these used 4.1 vCPU-hours."]}}